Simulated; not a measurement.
{"formula": "MnPd3", "space_group": "I4/mmm", "property": "orbital make-up of the electronic states", "method": {"name": "r²SCAN, with Löwdin's projections of the states", "program": "our DFT code", "known_error": "In our tests on 61 crystals, our DFT code and VASP agreed within 0.05 eV on a centre and 1 point on a share nine times in ten, but another choice of orbitals often changes a share by 10 to 60% of itself, and typically moves a centre by 0.1 eV, or by 0.3 for an early metal's d and 0.7 for a metal's p."}, "notes": ["Our DFT code projects the states on free atoms' orbitals, made orthogonal by Löwdin's method, and our own script averages over energy, so counts and shares are approximate.", "A shell's centre is the mean energy of the middle 80% of its filled states, over all its element's atoms, and its marks are the means around their 10% and 90% points. Its count includes its share of the bonds, so a formally empty shell has one too.", "Energies are from the Fermi level, and states are counted down to −12 eV. A shell may have gaps between its marks, so its centre is a mean and needn't be a level. Weight in a distant band can pull a mark far out, and the centre too.", "Densities of states are of both spins, and are converged to about 5%, except beside narrow peaks and in dips. Those at the Fermi level are averaged over about 0.1 eV, so beside a steep edge they take in its tail.", "The rest of the states lies in shells that aren't named, such as most elements' outer s, or in no orbital, as between the atoms. Most metals' empty p shells aren't projected on, so their neighbours' counts and shares take in part of that weight.", "The remaining notes are on the crystal's structure and ground state.", "r²SCAN can give a metal moments that are too large, or that the real one lacks, and can choose the wrong order."], "values": {"filled_shells": {"Mn 3d": {"electrons_per_atom": 5.4, "centre_eV": -2.96, "lower_mark_eV": -4.7, "upper_mark_eV": -1.1}, "Pd 4d": {"electrons_per_atom": 9.4, "centre_eV": -2.67, "lower_mark_eV": -4.7, "upper_mark_eV": -0.8}}, "states_at_the_fermi_level_per_eV_per_atom": 0.77, "mean_states_per_eV_per_atom_in_ranges_from_the_fermi_level": {"−1.5 to 0 eV": 1.41, "−0.3 to 0 eV": 0.93, "0 to 0.3 eV": 0.54, "0 to 1.5 eV": 0.32}, "shares_at_the_fermi_level_percent": {"Pd 4d": 80, "Mn 3d": 6, "the rest": 15}, "states_at_the_fermi_level_per_eV_per_atom_of_its_element": {"Mn 3d": 0.17, "Pd 4d": 0.82}}, "structure": {"cell": {"a": 3.897, "c": 15.656}, "sites": [["Mn", "4e", 0, 0, 0.1243], ["Pd", "4c", 0, 0.5, 0], ["Pd", "4d", 0, 0.5, 0.25], ["Pd", "4e", 0, 0, 0.3749]], "relaxed_in": "r²SCAN", "starting_structure": "a measured one from the Crystallography Open Database"}, "ground_state": {"method": "r²SCAN", "program": "our DFT code", "energy_above_hull_meV_per_atom": 0, "magnetic_order": "antiferromagnetic"}, "notes_on_the_results": {"notes": ["Within 1.5 eV of the Fermi level the density of states, per eV and atom and averaged over about 0.1 eV, is highest (2.00) at the lower end of that range. Within 1.5 eV of the Fermi level it is lowest (0.16) at +0.40 eV."]}, "run_times": {"this_property": ["Our DFT code, r²SCAN single point with density of states (16 atoms, 243 k-points, 1,445-point k-mesh for the density of states, spin-polarised): 51 s on 16 vCPUs (Intel Xeon)."]}}